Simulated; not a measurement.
{"step": "CH3CH(CH3)CH3* → CH3C(CH3)CH3* + H*", "face": "Ru(10-11)", "about": "Part of a network of reactions for the thermal atomic layer deposition of Ru on itself. The slab was cut from the crystal at rev-vdW-DF2's lattice (a = 2.711, c = 4.276 Å), and is 6.5 Å thick, with its lowest 50% of atoms held. In rev-vdW-DF2 its surface energy is 10% above that of the lowest face that was tried, (0001). In rev-vdW-DF2's tests of this slab with Cl, CO and an adatom, a finer k-mesh than the energies' moved an energy of adsorption by up to 0.02 eV (1.0%), a wider cell (where the site was the same) by 0.008 eV (0.4%), and more held layers by 0.09 eV (4.8%), where the percentages are of those energies' mean size.", "method": "Plane-wave PAW DFT in our DFT code. rev-vdW-DF2 made the structures and vibrations, from starts that learned potentials proposed, and r²SCAN+rVV10, optB88-vdW and RPBE are single points on those structures. optB88-vdW is close kin to rev-vdW-DF2, so their agreement shows little, and RPBE has no dispersion, so it binds large fragments too weakly. A star marks what is adsorbed. Each fragment is alone in its cell on a clean face, where a film that grows is crowded and rough. Energies are electronic, with no zero-point energy unless they say so. The slab is Ru56, with its lowest 28 atoms held, in a cell of 0.93 nm² by 25 Å, with a dipole correction. Its k-mesh is 2×2 shifted for structures and 3×3 for energies, which are extrapolated from a Gaussian smearing of 0.2 eV. Each energy had a search for lower electronic states. rev-vdW-DF2's also tested for a magnet, and the other methods have spin only where it found one. Wavenumbers are with the slab held still, so by the reduced mass the stretch of a bond to one of its atoms is too low, by up to about half where that atom is much the lighter. Reactants and products are each at their lowest found, and apart, from runs that aren't among those timed here. Free molecules and solids were relaxed in rev-vdW-DF2 too, in cells and meshes of their own, and each method has one cutoff for them and the slab. Atoms count as bonded within 1.22 times the sum of their covalent radii plus 0.1 Å, and hollows of different stacking aren't told apart.", "search": "The learned potential PET-MAD began 18 scans and 40 guesses with the bonds half made, and refined the lowest, which it also tried at 24 other places. Another learned potential climbed from 32 copies of the lowest tops. DFT tried 4 of the lowest paths, and a lower one may exist. Moves between sites and conformers are taken to be faster than the step. One calculator jumped between all these structures, which is the likely cause of any warning on its trajectory's energy.", "known_errors": ["Against 15 barriers of small molecules on Ru, Rh, Ir and NiAl, derived from measurements (three are those of functionals that match molecular beams, one of them RPBE), the mean absolute error was 0.41 eV (46% of the mean size) in rev-vdW-DF2, 0.50 (55%) in r²SCAN+rVV10, 0.35 (39%) in optB88-vdW and 0.16 (18%) in RPBE. On average rev-vdW-DF2 put the 7 from the gas 0.56 eV (77%) too low, the 5 splittings on the surface 0.29 eV (31%) too low and the 3 recombinations 0.28 eV (22%) too high. In rev-vdW-DF2, 29 differences between them of over 0.2 eV (0.87 on average) were 58% off, and 86% had the right sign. So rev-vdW-DF2 missed our pass mark (0.2 eV and 25%, with differences under 50% off and 85% right in sign). RPBE met it. Trends between faces are barely tested. No measured case had a halogen, a precursor or a large ligand, or was on Mo or a silicide.", "A random 162 steps were searched again on PET-MAD alone, about three times as hard and from another seed. In rev-vdW-DF2 its top was over 0.1 eV lower (about 14% of a typical barrier) in 24, and that much higher in 11. Only 10 of the lower ones were converged saddles that lead to the products, and those were at most 0.5 eV lower.", "As a test of the program alone, VASP made r²SCAN+rVV10 single points on the same structures for 1099 steps of smaller fragments without spin. Its barriers differed from our DFT code's by a mean 0.004 eV (0.6% of their mean size), and by at most 0.03."], "outcome": "The top is a saddle that was converged on DFT's forces, with a negative curvature along its mode. DFT relaxations from its two sides gave the structures before and after it. Those could stop at 0.05 eV/Å, so either may be a shelf and no true minimum.", "top_above_the_reactants_eV": {"rev-vdW-DF2": 0.67, "r²SCAN+rVV10": 0.66, "optB88-vdW": 0.75, "RPBE": 1.02, "range": "0.36 eV, 46% of their mean size (0.09 eV without RPBE)"}, "top_above_the_free_molecule_eV": {"rev-vdW-DF2": 0.11, "r²SCAN+rVV10": -0.05, "optB88-vdW": 0.11, "RPBE": 1.25, "range": "1.30 eV, 342% of their mean size (0.16 eV without RPBE)", "signs": "differ"}, "reaction_energy_eV": {"rev-vdW-DF2": -0.1, "r²SCAN+rVV10": -0.24, "optB88-vdW": 0.03, "RPBE": 0.45, "range": "0.69 eV, 337% of their mean size (0.27 eV without RPBE)", "signs": "differ, but only by RPBE's"}, "rates": {"about": "By transition-state theory, at kT/h over the highest in free energy of the top and the two sides, with no tunnelling, diffusion or count of equivalent paths. Where two fragments meet, a constant is per site, and is to be multiplied by both coverages. The adsorbate's atoms vibrate harmonically on a rigid slab, with imaginary modes and those under 50 cm⁻¹ raised to that, which understates the entropy of what is loosely bound.", "°C": [200, 300, 400], "forward": {"rev-vdW-DF2_zero_point_change_to_the_top_eV": -0.13, "rev-vdW-DF2_prefactor_over_the_top_at_300_°C_per_s": "9.5e+11", "log10_rate_constant_per_s": {"rev-vdW-DF2": [6.2, 7.2, 8.0], "r²SCAN+rVV10": [6.3, 7.3, 8.1], "optB88-vdW": [5.4, 6.6, 7.4], "RPBE": [2.5, 4.2, 5.4], "range": [3.8, 3.1, 2.7], "range_without_RPBE": [0.9, 0.7, 0.7]}}, "backward": {"rev-vdW-DF2_zero_point_change_to_the_top_eV": 0.03, "rev-vdW-DF2_prefactor_over_the_top_at_300_°C_per_s": "2.8e+13", "log10_rate_constant_per_s": {"rev-vdW-DF2": [4.8, 6.4, 7.5], "r²SCAN+rVV10": [3.4, 5.2, 6.5], "optB88-vdW": [5.3, 6.8, 7.8], "RPBE": [7.0, 8.2, 9.0], "range": [3.6, 3.0, 2.5], "range_without_RPBE": [1.9, 1.6, 1.3]}}, "from_the_gas": {"about": "Of an ideal gas that is trapped at every collision, and then either leaves or takes this step, on 15 sites a nm².", "collisions_per_site_and_s_at_10_Pa": [11000.0, 9600.0, 8900.0], "log10_chance_per_collision": {"rev-vdW-DF2": [-3.3, -3.2, -3.1], "r²SCAN+rVV10": [-1.6, -1.8, -1.9], "optB88-vdW": [-3.3, -3.2, -3.1], "RPBE": [-15.4, -13.2, -11.6], "range": [13.8, 11.4, 9.7], "range_without_RPBE": [1.7, 1.4, 1.2]}}}, "in_rev-vdW-DF2": {"apart": {"CH3CH(CH3)CH3*": "no bond to the slab", "CH3C(CH3)CH3*": "C to 1 Ru", "H*": "H to 3 Ru"}, "along_the_path": {"before": {"eV_against_the_top_on_the_structures_mesh": -0.67, "parting_C5–H6_Å": 1.14, "bonded": "H to 1 Ru"}, "top": {"eV_against_the_top_on_the_structures_mesh": 0.0, "parting_C5–H6_Å": 1.53, "bonded": "C to 1 Ru; H to 1 Ru"}, "after": {"eV_against_the_top_on_the_structures_mesh": -0.57, "parting_C5–H6_Å": 2.38, "bonded": "C to 1 Ru; H to 2 Ru"}}, "at_the_top": {"bonds_to_the_slab_Å": {"C5–Ru(s)": [2.41], "H6–Ru(s)": [1.68]}, "own_bonds_Å": {"C1–C5": 1.53, "C5–C7": 1.53, "C5–C11": 1.53}, "bader_charge_e": -0.11, "bader_charges_e": {"C1": 0.02, "C5": -0.09, "C7": 0.01, "C11": 0.02}, "work_function_eV": {"clean": 5.2, "with_it": 4.51}, "d_band_centre_of_the_bonded_atoms_when_clean_eV": -1.37, "largest_move_of_a_slab_atom_Å": 0.11, "wavenumbers_cm-1": "857i 24 60 65 159 179 245 251 284 304 377 379 444 609 771 903 912 930 974 1003 1083 1173 1187 1331 1340 1363 1398 1401 1402 1425 1426 1429 1818 2853 2872 2879 2933 2936 2941 2975 2985 2987", "structure_Å": "C1 0.00 0.00 3.05; H2 1.08 0.03 2.83; H3 -0.45 0.92 2.64; H4 -0.14 0.03 4.15; C5 -0.67 -1.25 2.49; H6 0.24 -1.24 1.26; C7 -2.16 -1.23 2.83; H8 -2.25 -1.24 3.94; H9 -2.67 -0.33 2.47; H10 -2.70 -2.12 2.46; C11 -0.04 -2.53 3.03; H12 1.04 -2.59 2.80; H13 -0.17 -2.58 4.12; H14 -0.52 -3.43 2.59; Ru(s) -0.99 -1.23 0.10"}}, "notes": ["In RPBE the reactant lies above the free molecule at this structure, so that method's rates here mean little.", "No barrier was sought between the gas and its adsorbed state."], "run_times": ["a search for a fragment's poses with the learned potential PET-MAD (70 atoms): 316 s on 16 vCPUs (AMD EPYC).", "a search for a step's saddles with the learned potential PET-MAD (70 atoms): 863 s on 16 vCPUs (Intel Xeon).", "rev-vdW-DF2 search for a saddle and its ends in our DFT code, with the learned potential PET-MAD choosing the steps, 2 runs (70 atoms): 615 to 1,130 s each on 16 vCPUs (Intel Xeon).", "rev-vdW-DF2 relaxation of a slab in our DFT code (56 atoms): 27 s on 16 vCPUs (AMD EPYC).", "rev-vdW-DF2 single point on a slab in our DFT code, with a search for lower electronic states, 3 runs (56 to 70 atoms): 19 to 397 s each on 16 vCPUs (AMD EPYC, Intel Xeon).", "r²SCAN+rVV10 single point on a slab in our DFT code, with a search for lower electronic states, 2 runs (56 to 70 atoms): 107 to 201 s each on 16 vCPUs (AMD EPYC).", "optB88-vdW single point on a slab in our DFT code, with a search for lower electronic states, 2 runs (56 to 70 atoms): 68 to 159 s each on 16 vCPUs (Intel Xeon).", "RPBE single point on a slab in our DFT code, with a search for lower electronic states, 2 runs (56 to 70 atoms): 29 to 39 s each on 16 vCPUs (AMD EPYC).", "searches for saddles and their ends with a learned potential, and not DFT (70 atoms): 18 s on one shared H100.", "rev-vdW-DF2 force constants of an adsorbate by finite differences in our DFT code, 3 runs (70 atoms): 347 to 378 s each on 16 vCPUs (AMD EPYC)."]}